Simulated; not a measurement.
{"formula": "Cs2CrCl4", "space_group": "Cmce", "property": "refractive index and optical absorption", "method": {"name": "r²SCAN+U+rVV10 by independent particles, moved to HSE06's gap, without excitons, local fields, phonons or spin–orbit coupling", "program": "dft", "known_error": "We have no test on magnets, and in our tests on 54 other crystals with direct gaps over 1.2 eV, it missed the refractive index measured below the gap by 3% on average."}, "notes": ["The onsets share the error of HSE06's gap. In our tests on 44 magnetic insulators of 3d metals, HSE06 missed the measured gap, mostly an edge of absorption, by 0.7 eV on average, and was usually too wide.", "Coordinates of k are in the reciprocal axes of the conventional cell.", "The remaining notes are on the crystal's structure and ground state.", "In our tests on five chlorides and bromides, the gap in r²SCAN with a U was up to 1.5 eV too narrow.", "r²SCAN+U+rVV10 can choose the wrong magnetic order, or give one to a crystal that really has none."], "caution": "Some of these results are doubtful; see the notes after them.", "values": {"refractive_index_at_long_wavelengths": 1.74, "electronic_permittivity": 3.03, "refractive_index_at_589_nm": 1.81, "refractive_index_at_589_nm_by_polarisation": {"along a": 1.7, "along b": 1.86, "along c": 1.86}, "birefringence_at_long_wavelengths": 0.089, "birefringence_at_589_nm": 0.159, "abbe_number": 10, "onset_of_direct_absorption_at_1_per_μm_eV": 3.22, "onset_above_band_gap_eV": 0.08, "onset_of_direct_absorption_at_10_per_μm_eV": 3.22, "direct_absorption_at_589_nm_per_μm": 0, "efficiency_of_an_ideal_solar_cell_0.5_μm_thick_by_direct_absorption_percent": 2.6}, "structure": {"cell": {"a": 16.445, "b": 7.291, "c": 7.291}, "sites": [["Cs", "8d", 0.358, 0, 0], ["Cr", "4a", 0, 0, 0], ["Cl", "8d", 0.148, 0, 0], ["Cl", "8f", 0, 0.2325, 0.2325]], "relaxed_in": "r²SCAN+U+rVV10 (U = 1 eV on Cr)", "starting_structure": "a guess, made by putting other elements into another crystal's structure, and relaxing or resizing it with learned potentials"}, "ground_state": {"method": "r²SCAN+U+rVV10", "program": "dft", "energy_above_hull_meV_per_atom": 0, "magnetic_order": "ferromagnetic", "kind_of_order_is_decided_in_this_method": false}, "notes_on_the_results": {"notes": ["Every transition is moved up by 1.63 eV, which makes the least direct gap 3.22 eV, as in HSE06. The band gap in HSE06 is 3.14 eV, and without phonons nothing is absorbed between the two.", "The transition across r²SCAN+U+rVV10's least direct gap, at a point near k = (0.01, 0.14, 0.3), is weak: its Kane energy 2|p|²/m is 0.94 eV, as a mean over polarisations (0.00 along a, 1.4 along b and 1.4 along c). No transition at that point up to 3.0 eV higher has a mean Kane energy of 1 eV. But absorption is strong just above that gap, so the transition across the least direct gap doesn't describe the edge.", "Some polarisation reaches 1 per μm at 3.22 eV, and at 4.26 eV all of them do, a spread of 1.05 eV. By axis, it is first reached at 4.26 eV along a, 3.22 eV along b and 3.22 eV along c. In between, the strongest absorption falls back to 1.4 per μm, at 4.21 eV.", "Up to 10 eV, the mean ε₂, smoothed by 0.1 eV, has peaks of 3.5 at 3.3 eV, 0.53 at 6.2 eV, 1.1 at 7.3 eV and 2.6 at 8.2 eV.", "Sunlight (AM1.5G) offers 1.2 mA/cm² above the band gap of 3.14 eV, of which a film 500 nm thick on a mirror, with no reflection at its front, absorbs 1.0 by direct transitions. With only the radiative loss of a perfect absorber with that gap, a film's efficiency would be 2.6%. That is as uncertain as the absorption near the edge.", "The shift exceeds the gap that it corrects, so the strength of the absorption near the edge is uncertain. Where that absorption is strong, the index is uncertain too, even at long wavelengths. In a magnet one shift for all transitions is crude, and those within an ion's own shell, which colour many such crystals, are missing.", "The remaining notes are on the crystal's structure and ground state.", "The magnetic order is undecided, since the lowest states are too close to rank with confidence."]}, "run_times": {"this_property": ["HSE06 single point with band energies (14 atoms, 3×3×3 k-mesh, bands at 10 k-points, spin-polarised): 73 s on 16 vCPUs (Intel Xeon).", "r²SCAN+U+rVV10 single point with independent-particle optics (14 atoms, 96 k-points, 48-point k-mesh for the optics, 151 bands, k·p interpolation between the k-points, spin-polarised): 57 s on 16 vCPUs (Intel Xeon).", "r²SCAN+U+rVV10 single point with independent-particle optics (14 atoms, 96 k-points, 1 k-point for the optics, 38 empty bands, spin-polarised): 46 s on 16 vCPUs (Intel Xeon).", "Together these used 47 vCPU-minutes."]}}